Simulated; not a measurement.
{"formula": "NaLaTiO4", "space_group": "P4/nmm", "property": "quasiparticle band gap", "method": {"name": "G₀W₀ from r²SCAN with the DFT code's correction for the incomplete basis and the self-energy's off-diagonal terms, without phonons or spin–orbit coupling, but for the values that name the coupling", "program": "The DFT code, with the basis correction and the off-diagonal terms from", "known_error": "In our tests on 28 compounds of Ti, V or Cr, G₀W₀ from r²SCAN with the basis correction and the self-energy's diagonal alone missed 9 measured band gaps by 0.3 eV on average (by 6% in the median) and by 0.9 at worst, and was too wide in 7 and too narrow in 2. It lay from 0.27 eV below to 2.61 eV above the 19 measured optical gaps, which excitons can lower, and differed from them by 32% in the median. Spin–orbit coupling was included in 24 of those tests."}, "notes": ["For the gap with spin–orbit coupling, each band edge is moved as the coupling moves it in r²SCAN.", "Excitons absorb light below this gap: by some tens of meV in a covalent semiconductor, by up to several tenths of an eV in an oxide, and by 1 to 4 eV where molecular ions or separate groups, such as NO₂⁻ or VO₄³⁻, hold them.", "Coordinates of k are in the reciprocal axes of the conventional cell."], "caution": "Some of these results are doubtful; see the notes after them.", "structure": {"origin_choice": 2, "cell": {"a": 3.756, "c": 13.123}, "sites": [["Na", "2c", 0.25, 0.25, 0.0832], ["La", "2c", 0.25, 0.25, 0.3898], ["Ti", "2c", 0.25, 0.25, 0.777], ["O", "2c", 0.25, 0.25, 0.5709], ["O", "2c", 0.25, 0.25, 0.9094], ["O", "4f", 0.75, 0.25, 0.2593]], "relaxed_in": "r²SCAN", "starting_structure": "a calculated one from the Materials Project"}, "values": {"band_gap_eV": 4.56, "gap_type": "indirect", "valence_top_at": "A", "conduction_bottom_at": "Γ", "least_direct_gap_eV": 4.71, "least_direct_gap_at": "Γ", "numerical_error_eV": 0.26, "quasiparticle_weight_at_valence_top": 0.75, "quasiparticle_weight_at_conduction_bottom": 0.76, "gap_between_the_same_states_in_r²SCAN_eV": 3.06, "gap_between_the_same_states_with_bare_exchange_eV": 15.6, "band_gap_with_spin_orbit_eV": 4.56, "least_direct_gap_with_spin_orbit_eV": 4.69}, "ground_state": {"method": "r²SCAN", "program": "dft", "energy_above_hull_meV_per_atom": 2, "band_gap_eV": 3.02, "magnetic_order": "none"}, "notes_on_the_results": {"notes": ["In r²SCAN the valence-band top is at a point near k = (0.17, 0, 0), where G₀W₀'s band is too near its own top to tell which is higher.", "On 36 k-points, with the screening and the empty bands cut off at 100 eV, G₀W₀'s gap is an unconverged 4.61 eV between the two states that form the edges with the basis correction, but before the bands mix. Extrapolating the mesh, from 16 and 36 points, changes that by −0.02 eV. The DFT code's own correction for the incomplete basis, taken from two further runs on that finer mesh, one without it and one with it and with the program's own choice of bands and screening cutoff, changes it by −0.01 eV. The self-energy's off-diagonal terms, which let the bands mix, are from one more run on that mesh, with more bands, and change the gap by −0.02 eV. An edge lies between the mesh's points, where the correction is interpolated. The numerical error is about ±0.26 eV, mostly from the basis. The basis's share of that error isn't measured for this crystal, but is taken as 40% of the correction, and at least 0.25 eV. That of the mixing is taken as 1% of the gap.", "r²SCAN can mix the empty f levels of La with the d levels, which the off-diagonal terms can undo.", "The weights Z, the gaps between the same states and any remark on the bands' order are for the states before they mix.", "The compact d and f levels of La and Ti converge very slowly with the basis in GW, so where they form a band edge, the gap rests on the DFT code's correction for that basis, and may be off by a few tenths of an eV. Its accuracy isn't established for Ti, where the error may be larger.", "Spin–orbit coupling changes r²SCAN's gap by under 0.02 eV.", "The quasiparticle equation is linearised, but for the off-diagonal terms' effect, which is the difference between its roots with and without them. The weights Z are from the runs without the basis correction.", "The DFT code gives the quasiparticle levels and their correction for the basis, and our own scripts extrapolate them in k-points and interpolate them onto a denser mesh of k-points."]}, "run_times": {"this_property": ["G₀W₀@r²SCAN quasiparticle energies with their ground state, 2 runs (14 atoms, 476 bands, 100 eV screening cutoff): 28 s (16 k-points) and 68 s (36 k-points) on 4 vCPUs (Intel Xeon).", "r²SCAN single point with band energies, 2 runs (14 atoms, 50 k-points): 6 s (bands at 2 k-points) and 8 s (bands at 9 k-points) on 4 vCPUs (AMD EPYC).", "G₀W₀@r²SCAN quasiparticle energies without the basis correction, with their ground state (14 atoms, 36 k-points, 476 bands, 100 eV screening cutoff): 50 s on 4 vCPUs (Intel Xeon).", "G₀W₀@r²SCAN quasiparticle energies with the basis correction, with their ground state (14 atoms, 36 k-points, 347 bands, 101 eV screening cutoff): 48 s on 4 vCPUs (Intel Xeon).", "G₀W₀@r²SCAN quasiparticle energies with the basis correction and off-diagonal terms, with their ground state (14 atoms, 36 k-points, 430 bands, 101 eV screening cutoff): 5.1 min on 4 vCPUs (Intel Xeon).", "r²SCAN+SOC single point with band energies (14 atoms, 50 k-points, with a search for the band edges over many further k-points): 12 s on 16 vCPUs (AMD EPYC).", "Together these used 38 vCPU-minutes."]}}